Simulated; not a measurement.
{"formula": "Ag2Cu2AsO6", "space_group": "C2/m", "property": "relaxed structure and formation energy", "method": {"name": "r²SCAN+U (U = 3 eV on Cu)", "program": "dft", "known_error": "On oxides, oxysalts and halides of mono- and divalent Cu in our tests, each left out of the fit of its elements' energies, it missed measured formation enthalpies by 0.02 eV per atom on average. Its competing phases and elements may have used any of our builds. Put on one zero, their energies agreed within 0.13 meV per atom in nine of ten, but about one magnetic run in fifty ended in another state."}, "notes": ["A learned potential took the relaxation's first steps, and DFT finished it. No distortion of lower symmetry was looked for, except any that an order of spins or orbitals brings, so the crystal may be unstable against one.", "The hull is built from a list of measured and predicted phases of these elements, in the same method. Most of those were relaxed by a learned potential and then loosely by DFT, which in a few left the potential's cell as it was.", "The energies of the metals with a U, and of O₂, F₂ and Cl₂, each have a shift that is fitted to measured formation enthalpies.", "The states at the Fermi level are averaged over about 0.1 eV.", "A label such as O1 counts that element's sites, in the structure's order.", "The formation energy is relative to fcc Ag, Cu's fitted energy, black As (not its usual form) and O₂'s fitted energy.", "Our list of phases has no other structure of this formula, so none was compared.", "r²SCAN+U can choose the wrong magnetic order, or give one to a crystal that really has none."], "caution": "Some of these results are doubtful; see the notes after them.", "values": {"formation_energy_eV_per_atom": -0.798, "energy_above_hull_meV_per_atom": 59, "band_gap_eV": 0.0, "states_at_fermi_level_per_eV_per_atom": 0.41, "unenhanced_sommerfeld_coefficient_mJ_per_K2_per_mol_of_atoms": 0.96, "density_g_per_cm3": 6.44, "volume_Å3_per_atom": 12.04, "magnetic_order": "antiferromagnetic", "kind_of_order_is_decided_in_this_method": true, "net_moment_μB_per_formula_unit": 0.0, "dimensions_of_bonding": 3, "is_polar": false, "nearest_neighbours_Å": {"As–O": 1.85, "Cu–O": 1.98, "Ag–O": 2.14}, "neighbours": {"Ag": "6 O (2 at 2.14, 2 at 2.67 and 2 at 2.80 Å, the nearest two 176° apart) and 3 Ag (1 at 2.83 and 2 at 3.05 Å)", "Cu": "6 O (4 at 1.98 and 2 at 2.31 Å) [CuO₆ octahedron, uneven bonds, angles 74 to 103°]", "As": "6 O (4 at 1.85 and 2 at 1.86 Å) [AsO₆ octahedron, angles 86 to 94°]", "O1": "1 As at 1.86 Å, 2 Cu at 1.98 Å and 2 Ag at 2.67 Å", "O2": "1 As at 1.85 Å, 2 Cu at 1.98 and 2.31 Å and 2 Ag at 2.14 and 2.80 Å"}, "shortest_distances_of_other_pairs_Å": {"Cu–Cu": 2.86, "Ag–Cu": 3.27}, "lowest_mixture_of_other_formulas": [{"formula": "Ag3AsO4", "space_group": "C2/c", "share_of_atoms": 0.485, "formation_energy_eV_per_atom": -0.831, "structure_is_by_analogy": true}, {"formula": "CuO", "space_group": "C2/c", "share_of_atoms": 0.273, "formation_energy_eV_per_atom": -0.813, "structure_is_from": "the Materials Project"}, {"formula": "Cu3(AsO4)2", "space_group": "P2_1/c", "share_of_atoms": 0.197, "formation_energy_eV_per_atom": -1.177, "structure_is_from": "the Materials Project"}, {"formula": "O2", "share_of_atoms": 0.045}], "energy_above_that_mixture_meV_per_atom": 59}, "structure": {"cell": {"a": 5.343, "b": 8.609, "c": 5.858, "beta": 100.51}, "sites": [["Ag", "4g", 0, 0.1645, 0], ["Cu", "4h", 0, 0.3339, 0.5], ["As", "2c", 0, 0, 0.5], ["O", "4i", 0.2736, 0, 0.3449], ["O", "8j", 0.1575, 0.1567, 0.6893]], "relaxed_in": "r²SCAN+U (U = 3 eV on Cu)", "before_relaxation": {"source": "a calculated one from the Alexandria database", "space_group": "C2/m", "cell": {"a": 5.508, "b": 8.595, "c": 6.159, "beta": 95.18}, "sites": [["Ag", "4g", 0, 0.1664, 0], ["Cu", "4h", 0, 0.3335, 0.5], ["As", "2c", 0, 0, 0.5], ["O", "4i", 0.2991, 0, 0.3612], ["O", "8j", 0.1262, 0.1605, 0.6807]]}}, "notes_on_the_results": {"notes": ["Through its 6 O, Ag shares edges with 3 Ag, 4 Cu and 2 As, and corners with 4 Cu and 2 As. Through its 6 O, Cu shares edges with 4 Ag, 3 Cu and 3 As, and corners with 4 Ag. Through its 6 O, As shares edges with 4 Ag and 6 Cu, and corners with 4 Ag.", "Occupations of the d shells' natural orbitals, out of 1 for each spin, with U = 3 eV on Cu: Cu, majority 1.00 × 3, 0.99, 0.98 and minority 1.00 × 3, 0.94, 0.38.", "The electrons with a U may settle in several states, and this is the lowest that a search found in this cell.", "Its Fermi level lies about 0.3 eV below a gap of about 1.2 eV, with 2 holes between them for every 22 atoms.", "The crystal comes out as a metal with its U, which suits insulators: a U favours moments, and an order of charges or orbitals that would open a gap can be missed."]}, "run_times": {"relaxation_and_ground_state": ["The learned potential PET-MAD, first guess at the structure, which DFT may not use (11 atoms): 14 s on 4 vCPUs (AMD EPYC).", "r²SCAN+U single point, 17 runs: from 7 s (11 atoms, 144 k-points, light settings) to 15 s (11 atoms, 196 k-points, spin-polarised, light settings) on 4 vCPUs (AMD EPYC), summing to 3.5 min.", "r²SCAN+U single point, 13 runs (spin-polarised): from 11 s (22 atoms, 72 k-points, light settings) to 59 s (22 atoms, 336 k-points) on 16 vCPUs (AMD EPYC), summing to 4.5 min.", "r²SCAN+U search for the lowest filling of the orbitals, 2 runs (spin-polarised, light settings): 6 s (11 atoms, 18 k-points) and 9 s (22 atoms, 12 k-points) on 4 vCPUs (AMD EPYC).", "r²SCAN+U relaxation, 2 runs (spin-polarised): 35 s (11 atoms, 294 k-points, 9 steps) and 98 s (22 atoms, 336 k-points, 7 steps) on 16 vCPUs (AMD EPYC).", "r²SCAN+U single point with band energies (22 atoms, 336 k-points, bands at 259 k-points, spin-polarised): 78 s on 16 vCPUs (AMD EPYC).", "Together these used 2.4 vCPU-hours."]}}